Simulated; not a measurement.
{"formula": "SrCaPo2", "space_group": "R-3m", "property": "orbital make-up of the electronic states", "method": {"name": "r²SCAN+rVV10, with Löwdin's projections of the states", "program": "our DFT code", "known_error": "In our tests on 61 crystals, our DFT code and VASP agreed within 0.05 eV on a centre and 1 point on a share nine times in ten, but another choice of orbitals often changes a share by 10 to 60% of itself, and typically moves a centre by 0.1 eV, or by 0.3 for an early metal's d and 0.7 for a metal's p."}, "notes": ["Our DFT code projects the states on free atoms' orbitals, made orthogonal by Löwdin's method, and our own script averages over energy, so counts and shares are approximate.", "A shell's centre is the mean energy of the middle 80% of its filled states, over all its element's atoms, and its marks are the means around their 10% and 90% points. Its count includes its share of the bonds, so a formally empty shell has one too.", "Energies are from the valence-band top, and states are counted down to −17 eV. A shell may have gaps between its marks, so its centre is a mean and needn't be a level. Weight in a distant band can pull a mark far out, and the centre too.", "The shares of the highest filled and the lowest empty state are means over any states that are degenerate with them. Those within 0.3 eV can differ, since a flatter band nearby can outweigh that state.", "The rest of the states lies in shells that aren't named, such as most elements' outer s, or in no orbital, as between the atoms. Most metals' empty p shells aren't projected on, so their neighbours' counts and shares take in part of that weight.", "The empty d shells of Sr and Ca are projected on for the shares, and not for the counts.", "The d shells of Sr and Ca are wide enough to take in part of the neighbours' states, so their weight in the filled states can be too high.", "These states are calculated without spin–orbit coupling, which would split Po 6p.", "The remaining notes are on the crystal's structure and ground state.", "Nearly all the compounds of Po from which the hull is built are copies of like elements' compounds, so a missing competing phase is likelier than usual.", "Without spin–orbit coupling, the gap in r²SCAN+rVV10 of a compound of Pb, Bi or Po can be far wider than the real one, as it is in PbTe and Bi₂Te₃.", "With spin–orbit coupling a gap in r²SCAN+rVV10 is usually too narrow, so it needn't be nearer the real one than the gap without."], "values": {"filled_shells": {"Po 6p": {"electrons_per_atom": 5.4, "centre_eV": -1.57, "lower_mark_eV": -2.7, "upper_mark_eV": -0.8}}, "shares_within_0.3_eV_of_the_valence_band_top_percent": {"Po 6p": 93, "Sr 4d": 3, "Ca 3d": 2, "the rest": 1}, "shares_within_0.3_eV_of_the_conduction_band_bottom_percent": {"Sr 4d": 52, "Ca 3d": 41, "Po 6p": 2, "the rest": 5}, "shares_of_the_highest_filled_state_percent": {"Po 6p": 99, "the rest": 1}, "shares_of_the_lowest_empty_state_percent": {"Sr 4d": 54, "Ca 3d": 41, "the rest": 4}}, "structure": {"cell": {"a": 4.705, "c": 23.068}, "sites": [["Sr", "3a", 0, 0, 0], ["Ca", "3b", 0, 0, 0.5], ["Po", "6c", 0, 0, 0.2457]], "relaxed_in": "r²SCAN+rVV10", "starting_structure": "a guess, made by putting other elements into another crystal's structure, with its cell estimated from like compounds, by learned potentials and a fit to DFT's volumes"}, "ground_state": {"method": "r²SCAN+rVV10", "program": "our DFT code", "energy_above_hull_meV_per_atom": 5, "magnetic_order": "none"}, "run_times": {"this_property": ["Our DFT code, r²SCAN+rVV10 single point with density of states, 2 runs (4 atoms, 6×6×6 k-mesh, 14×14×14 k-mesh for the density of states): 14 to 17 s each on 16 vCPUs (Intel Xeon).", "Of these, the runs added for the analysis of the shells (methods run: r²SCAN+rVV10) used 4.5 vCPU-minutes.", "Of these, the runs added for the analysis of the band edges (methods run: r²SCAN+rVV10) used 3.7 vCPU-minutes.", "A calculation may also rest on runs that weren't added for it."]}}